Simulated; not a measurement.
{"material": "amorphous B₀.₈Y₀.₂O₁.₅ on 4H-SiC", "family": "amorphous insulators on GaN and silicon carbide", "design": {"channel": "4H-SiC", "host": "B", "guest": "Y", "share": 0.2, "nitrogen": 0}, "what": "one periodic stack of amorphous B₀.₈Y₀.₂O₁.₅ and 4H-SiC(0001), with two interfaces", "formula": "Y9B37C120H24O81Si120", "method": "Quenched from the melt with the learned potential PET-MAD, and partly relaxed in r²SCAN with the channel's inner planes held. The barriers use this stack's line-up, HSE06 edges for the channel, and dielectric-dependent PBE0 edges for the vibrating glass. The channel is two mirrored halves, whose backs are capped with hydrogen and face each other across a gap.", "check_against_measurements": {"summary": "Barriers for holes were compared with 18 photoemission values from three groups, mostly of simple oxides on GaN. A change of insulator within one group's values was 0.63 eV off, against 1.03 eV for predicting no change, but among the metal oxides alone it was hardly better than predicting no change. Barriers for electrons failed the same check (1.6 eV off, no better than no change), and oxynitrides, the interface's own dipole and the other properties are unchecked.", "properties": {"barrier for holes": {"bar": "missed, with an error in a change of 0.63 eV, where 0.5 was allowed and predicting no change gives 1.03", "least_change_taken_as_resolved": "0.65 eV"}}, "failed": {"barrier for electrons": "an error in a change of 1.63 eV, against a bar of 0.50 and 1.60 for predicting no change"}}, "known_limit": "Against 12 measured cases on GaN and SiC, ten of this method's conduction edges were within about 0.8 eV, as often high as low. MgO's was about 3 eV too low, and that of an oxide of Al and Ti 1.5 eV too high. So a change in the barrier for electrons between insulators was no better than predicting none.", "caveats": ["By our own rule, a cell is partly crystallised if its cations' strongest Bragg peak is over half a perfect crystal's. Glassy ones have 0.15 to 0.4 of it, and some lie between.", "The hybrid's gaps of these glasses can miss those of real films by about 2 eV either way. Silica's is 9.9 eV against a measured 8.9 (Afanas'ev and Stesmans, 2000), and MgO's barriers on GaN are 2.3 eV for holes and 0.1 for electrons, against a measured 1.2 and 2.8 (Supardan and colleagues, 2019)."], "quench_ps": 13.8, "partly_crystallised": false, "strongest_bragg_peak_of_the_cations": 0.205, "barriers_ev": {"electrons": 2.74, "holes": 2.555}, "r2scan_gap_at_one_k_point_ev": 1.087, "largest_force_left_ev_angstrom": 0.091, "structure_from_learned_potential": {"lattice_angstrom": [[9.228, 5.328, 0.0], [-9.228, 5.328, 0.0], [0.0, 0.0, 46.01]], "sites_fractional": [["Si", 0.998, 0.4967, 0.5941], ["Si", 0.1639, 0.8371, 0.5942], ["Si", 0.0011, 0.0044, 0.5932], ["Si", 0.1636, 0.3277, 0.596], ["Si", 0.3333, 0.677, 0.5975], ["Si", 0.3274, 0.1667, 0.595], ["Si", 0.5039, 0.5063, 0.5974], ["Si", 0.665, 0.8289, 0.5963], ["Si", 0.4987, 0.9989, 0.5957], ["Si", 0.6667, 0.335, 0.5976], ["Si", 0.8446, 0.6744, 0.5971], ["Si", 0.8311, 0.165, 0.596], ["C", 0.1652, 0.6678, 0.5822], ["C", 0.3339, 0.002, 0.5819], ["C", 0.1668, 0.1692, 0.5794], ["C", 0.3325, 0.504, 0.5851], ["C", 0.501, 0.8339, 0.5819], ["C", 0.4994, 0.3358, 0.5839], ["C", 0.6716, 0.6668, 0.5827], ["C", 0.8292, 0.9974, 0.5822], ["C", 0.6647, 0.168, 0.583], ["C", 0.8325, 0.5012, 0.5827], ["C", 0.0003, 0.8372, 0.5804], ["C", 0.9996, 0.331, 0.5816], ["Si", 0.1667, 0.6667, 0.541], ["Si", 0.3334, 0.0005, 0.5409], ["Si", 0.1667, 0.1673, 0.5399], ["Si", 0.3331, 0.501, 0.5421], ["Si", 0.5002, 0.8332, 0.5411], ["Si", 0.5001, 0.3342, 0.5418], ["Si", 0.668, 0.6667, 0.5415], ["Si", 0.832, 0.9991, 0.5411], ["Si", 0.6661, 0.1671, 0.5415], ["Si", 0.8326, 0.5002, 0.5413], ["Si", 0.9996, 0.8337, 0.5403], ["Si", 0.0001, 0.3324, 0.5409], ["C", 0.1667, 0.5, 0.5273], ["C", 0.3333, 0.8333, 0.5273], ["C", 0.1667, 1.0, 0.5273], ["C", 0.3333, 0.3333, 0.5273], ["C", 0.5, 0.6667, 0.5273], ["C", 0.5, 0.1667, 0.5273], ["C", 0.6667, 0.5, 0.5273], ["C", 0.8333, 0.8333, 0.5273], ["C", 0.6667, 1.0, 0.5273], ["C", 0.8333, 0.3333, 0.5273], ["C", 0.0, 0.6667, 0.5273], ["C", 0.0, 0.1667, 0.5273], ["Si", 0.1667, 0.5, 0.4862], ["Si", 0.3333, 0.8333, 0.4862], ["Si", 0.1667, 1.0, 0.4862], ["Si", 0.3333, 0.3333, 0.4862], ["Si", 0.5, 0.6667, 0.4862], ["Si", 0.5, 0.1667, 0.4862], ["Si", 0.6667, 0.5, 0.4862], ["Si", 0.8333, 0.8333, 0.4862], ["Si", 0.6667, 1.0, 0.4862], ["Si", 0.8333, 0.3333, 0.4862], ["Si", 0.0, 0.6667, 0.4862], ["Si", 0.0, 0.1667, 0.4862], ["C", 0.1667, 0.6667, 0.4725], ["C", 0.3333, 0.0, 0.4725], ["C", 0.1667, 0.1667, 0.4725], ["C", 0.3333, 0.5, 0.4725], ["C", 0.5, 0.8333, 0.4725], ["C", 0.5, 0.3333, 0.4725], ["C", 0.6667, 0.6667, 0.4725], ["C", 0.8333, 0.0, 0.4725], ["C", 0.6667, 0.1667, 0.4725], ["C", 0.8333, 0.5, 0.4725], ["C", 0.0, 0.8333, 0.4725], ["C", 0.0, 0.3333, 0.4725], ["Si", 0.1667, 0.6667, 0.4314], ["Si", 0.3333, 0.0, 0.4314], ["Si", 0.1667, 0.1667, 0.4314], ["Si", 0.3333, 0.5, 0.4314], ["Si", 0.5, 0.8333, 0.4314], ["Si", 0.5, 0.3333, 0.4314], ["Si", 0.6667, 0.6667, 0.4314], ["Si", 0.8333, 0.0, 0.4314], ["Si", 0.6667, 0.1667, 0.4314], ["Si", 0.8333, 0.5, 0.4314], ["Si", 0.0, 0.8333, 0.4314], ["Si", 0.0, 0.3333, 0.4314], ["C", 1.0, 0.5, 0.4179], ["C", 0.1667, 0.8333, 0.4179], ["C", 0.0, 0.0, 0.4179], ["C", 0.1667, 0.3333, 0.4179], ["C", 0.3333, 0.6667, 0.4179], ["C", 0.3333, 0.1667, 0.4179], ["C", 0.5, 0.5, 0.4179], ["C", 0.6667, 0.8333, 0.4179], ["C", 0.5, 1.0, 0.4179], ["C", 0.6667, 0.3333, 0.4179], ["C", 0.8333, 0.6667, 0.4179], ["C", 0.8333, 0.1667, 0.4179], ["Si", 1.0, 0.5, 0.3767], ["Si", 0.1667, 0.8333, 0.3767], ["Si", 0.0, 0.0, 0.3767], ["Si", 0.1667, 0.3333, 0.3767], ["Si", 0.3333, 0.6667, 0.3767], ["Si", 0.3333, 0.1667, 0.3767], ["Si", 0.5, 0.5, 0.3767], ["Si", 0.6667, 0.8333, 0.3767], ["Si", 0.5, 1.0, 0.3767], ["Si", 0.6667, 0.3333, 0.3767], ["Si", 0.8333, 0.6667, 0.3767], ["Si", 0.8333, 0.1667, 0.3767], ["C", 0.1667, 0.6667, 0.363], ["C", 0.3333, 0.0, 0.363], ["C", 0.1667, 0.1667, 0.363], ["C", 0.3333, 0.5, 0.363], ["C", 0.5, 0.8333, 0.363], ["C", 0.5, 0.3333, 0.363], ["C", 0.6667, 0.6667, 0.363], ["C", 0.8333, 0.0, 0.363], ["C", 0.6667, 0.1667, 0.363], ["C", 0.8333, 0.5, 0.363], ["C", 0.0, 0.8333, 0.363], ["C", 0.0, 0.3333, 0.363], ["H", 0.1667, 0.6667, 0.3398], ["H", 0.3333, 0.0, 0.3398], ["H", 0.1667, 0.1667, 0.3398], ["H", 0.3333, 0.5, 0.3398], ["H", 0.5, 0.8333, 0.3398], ["H", 0.5, 0.3333, 0.3398], ["H", 0.6667, 0.6667, 0.3398], ["H", 0.8333, 0.0, 0.3398], ["H", 0.6667, 0.1667, 0.3398], ["H", 0.8333, 0.5, 0.3398], ["H", 0.0, 0.8333, 0.3398], ["H", 0.0, 0.3333, 0.3398], ["Si", 0.9961, 0.4958, 0.999], ["Si", 0.1675, 0.8337, 0.9986], ["Si", 0.0022, 0.0005, 0.0079], ["Si", 0.1705, 0.3368, 0.9992], ["Si", 0.3375, 0.6718, 0.0001], ["Si", 0.3407, 0.1679, 0.9995], ["Si", 0.5062, 0.5015, 0.9987], ["Si", 0.6707, 0.8392, 0.0003], ["Si", 0.4964, 0.9945, 0.0002], ["Si", 0.6668, 0.3396, 0.9998], ["Si", 0.8271, 0.6601, 0.9992], ["Si", 0.8372, 0.1683, 0.0027], ["C", 0.1653, 0.6658, 0.0124], ["C", 0.3324, 0.9984, 0.0137], ["C", 0.1701, 0.1682, 0.0129], ["C", 0.3369, 0.5025, 0.0122], ["C", 0.5041, 0.8348, 0.0147], ["C", 0.4996, 0.3343, 0.0147], ["C", 0.668, 0.6715, 0.0135], ["C", 0.8359, 0.0009, 0.0155], ["C", 0.6658, 0.1671, 0.0122], ["C", 0.8355, 0.5008, 0.0146], ["C", 0.9984, 0.8308, 0.0123], ["C", 0.0034, 0.3345, 0.0139], ["Si", 0.1662, 0.6665, 0.054], ["Si", 0.3335, 0.9996, 0.0546], ["Si", 0.1683, 0.168, 0.0552], ["Si", 0.3344, 0.5008, 0.054], ["Si", 0.5006, 0.8331, 0.0551], ["Si", 0.5002, 0.3337, 0.0548], ["Si", 0.6661, 0.667, 0.0544], ["Si", 0.833, 0.9995, 0.0564], ["Si", 0.6658, 0.1672, 0.0542], ["Si", 0.8335, 0.4999, 0.0548], ["Si", 0.9994, 0.8315, 0.055], ["Si", 0.001, 0.3346, 0.0549], ["C", 0.1667, 0.5, 0.0683], ["C", 0.3333, 0.8333, 0.0683], ["C", 0.1667, 1.0, 0.0683], ["C", 0.3333, 0.3333, 0.0683], ["C", 0.5, 0.6667, 0.0683], ["C", 0.5, 0.1667, 0.0683], ["C", 0.6667, 0.5, 0.0683], ["C", 0.8333, 0.8333, 0.0683], ["C", 0.6667, 1.0, 0.0683], ["C", 0.8333, 0.3333, 0.0683], ["C", 0.0, 0.6667, 0.0683], ["C", 0.0, 0.1667, 0.0683], ["Si", 0.1667, 0.5, 0.1094], ["Si", 0.3333, 0.8333, 0.1094], ["Si", 0.1667, 1.0, 0.1094], ["Si", 0.3333, 0.3333, 0.1094], ["Si", 0.5, 0.6667, 0.1094], ["Si", 0.5, 0.1667, 0.1094], ["Si", 0.6667, 0.5, 0.1094], ["Si", 0.8333, 0.8333, 0.1094], ["Si", 0.6667, 1.0, 0.1094], ["Si", 0.8333, 0.3333, 0.1094], ["Si", 0.0, 0.6667, 0.1094], ["Si", 0.0, 0.1667, 0.1094], ["C", 0.1667, 0.6667, 0.1232], ["C", 0.3333, 0.0, 0.1232], ["C", 0.1667, 0.1667, 0.1232], ["C", 0.3333, 0.5, 0.1232], ["C", 0.5, 0.8333, 0.1232], ["C", 0.5, 0.3333, 0.1232], ["C", 0.6667, 0.6667, 0.1232], ["C", 0.8333, 0.0, 0.1232], ["C", 0.6667, 0.1667, 0.1232], ["C", 0.8333, 0.5, 0.1232], ["C", 0.0, 0.8333, 0.1232], ["C", 0.0, 0.3333, 0.1232], ["Si", 0.1667, 0.6667, 0.1642], ["Si", 0.3333, 0.0, 0.1642], ["Si", 0.1667, 0.1667, 0.1642], ["Si", 0.3333, 0.5, 0.1642], ["Si", 0.5, 0.8333, 0.1642], ["Si", 0.5, 0.3333, 0.1642], ["Si", 0.6667, 0.6667, 0.1642], ["Si", 0.8333, 0.0, 0.1642], ["Si", 0.6667, 0.1667, 0.1642], ["Si", 0.8333, 0.5, 0.1642], ["Si", 0.0, 0.8333, 0.1642], ["Si", 0.0, 0.3333, 0.1642], ["C", 1.0, 0.5, 0.1777], ["C", 0.1667, 0.8333, 0.1777], ["C", 0.0, 0.0, 0.1777], ["C", 0.1667, 0.3333, 0.1777], ["C", 0.3333, 0.6667, 0.1777], ["C", 0.3333, 0.1667, 0.1777], ["C", 0.5, 0.5, 0.1777], ["C", 0.6667, 0.8333, 0.1777], ["C", 0.5, 1.0, 0.1777], ["C", 0.6667, 0.3333, 0.1777], ["C", 0.8333, 0.6667, 0.1777], ["C", 0.8333, 0.1667, 0.1777], ["Si", 1.0, 0.5, 0.2189], ["Si", 0.1667, 0.8333, 0.2189], ["Si", 0.0, 0.0, 0.2189], ["Si", 0.1667, 0.3333, 0.2189], ["Si", 0.3333, 0.6667, 0.2189], ["Si", 0.3333, 0.1667, 0.2189], ["Si", 0.5, 0.5, 0.2189], ["Si", 0.6667, 0.8333, 0.2189], ["Si", 0.5, 1.0, 0.2189], ["Si", 0.6667, 0.3333, 0.2189], ["Si", 0.8333, 0.6667, 0.2189], ["Si", 0.8333, 0.1667, 0.2189], ["C", 0.1667, 0.6667, 0.2326], ["C", 0.3333, 0.0, 0.2326], ["C", 0.1667, 0.1667, 0.2326], ["C", 0.3333, 0.5, 0.2326], ["C", 0.5, 0.8333, 0.2326], ["C", 0.5, 0.3333, 0.2326], ["C", 0.6667, 0.6667, 0.2326], ["C", 0.8333, 0.0, 0.2326], ["C", 0.6667, 0.1667, 0.2326], ["C", 0.8333, 0.5, 0.2326], ["C", 0.0, 0.8333, 0.2326], ["C", 0.0, 0.3333, 0.2326], ["H", 0.1667, 0.6667, 0.2559], ["H", 0.3333, 0.0, 0.2559], ["H", 0.1667, 0.1667, 0.2559], ["H", 0.3333, 0.5, 0.2559], ["H", 0.5, 0.8333, 0.2559], ["H", 0.5, 0.3333, 0.2559], ["H", 0.6667, 0.6667, 0.2559], ["H", 0.8333, 0.0, 0.2559], ["H", 0.6667, 0.1667, 0.2559], ["H", 0.8333, 0.5, 0.2559], ["H", 0.0, 0.8333, 0.2559], ["H", 0.0, 0.3333, 0.2559], ["O", 0.0706, 0.7734, 0.9141], ["O", 0.4083, 0.3565, 0.7349], ["O", 0.0451, 0.4362, 0.6756], ["O", 0.3376, 0.7151, 0.6331], ["B", 0.0244, 0.767, 0.6468], ["O", 0.7959, 0.0041, 0.7941], ["O", 0.5956, 0.9158, 0.7197], ["O", 0.7241, 0.1102, 0.6883], ["B", 0.3513, 0.2358, 0.7493], ["O", 0.4813, 0.9782, 0.6312], ["O", 0.7399, 0.0459, 0.9238], ["O", 0.6532, 0.8153, 0.7601], ["O", 0.6927, 0.8864, 0.9645], ["O", 0.1538, 0.2891, 0.6316], ["B", 0.3577, 0.1267, 0.9366], ["B", 0.281, 0.3425, 0.8875], ["Y", 0.1558, 0.7802, 0.7037], ["B", 0.8668, 0.9162, 0.7236], ["B", 0.1764, 0.4816, 0.6902], ["B", 0.075, 0.2091, 0.8573], ["B", 0.8297, 0.6551, 0.7179], ["O", 0.5015, 0.6354, 0.8702], ["B", 0.5802, 0.6723, 0.6479], ["O", 0.1426, 0.1306, 0.6704], ["B", 0.1602, 0.152, 0.6387], ["O", 0.4085, 0.1397, 0.7478], ["O", 0.3522, 0.6989, 0.9652], ["O", 0.6743, 0.494, 0.9226], ["Y", 0.0259, 0.2295, 0.787], ["O", 0.0702, 0.3846, 0.9255], ["Y", 0.8804, 0.9522, 0.8338], ["O", 0.1974, 0.5686, 0.7536], ["O", 0.9866, 0.1997, 0.8347], ["B", 0.0153, 0.5218, 0.6563], ["O", 0.4323, 0.8293, 0.9214], ["B", 0.7869, 0.3269, 0.7563], ["O", 0.2792, 0.363, 0.9176], ["O", 0.18, 0.3325, 0.9645], ["O", 0.3809, 0.824, 0.8398], ["B", 0.1634, 0.0508, 0.7817], ["O", 0.7078, 0.3555, 0.779], ["O", 0.8788, 0.2859, 0.7639], ["B", 0.1465, 0.0082, 0.6793], ["O", 0.383, 0.3195, 0.8765], ["O", 0.1579, 0.8331, 0.9637], ["B", 0.7655, 0.1793, 0.9118], ["O", 0.4768, 0.963, 0.9653], ["O", 0.5326, 0.2781, 0.6774], ["O", 0.245, 0.0221, 0.6993], ["O", 0.7432, 0.3393, 0.7286], ["O", 0.8297, 0.161, 0.6307], ["O", 0.8928, 0.9982, 0.7486], ["B", 0.5611, 0.7991, 0.7383], ["B", 0.5578, 0.6693, 0.8439], ["O", 0.3359, 0.8992, 0.7372], ["B", 0.7776, 0.9403, 0.7688], ["O", 0.8814, 0.7975, 0.7248], ["O", 0.6558, 0.3569, 0.8323], ["O", 0.5386, 0.5061, 0.9645], ["B", 0.2319, 0.5688, 0.7833], ["B", 0.9586, 0.3868, 0.9394], ["O", 0.3112, 0.705, 0.7951], ["O", 0.354, 0.0165, 0.8592], ["O", 0.8279, 0.9645, 0.6992], ["O", 0.6666, 0.3696, 0.9658], ["B", 0.7841, 0.4545, 0.7087], ["Y", 0.5981, 0.8015, 0.9015], ["O", 0.8028, 0.6339, 0.965], ["O", 0.7614, 0.7468, 0.9101], ["B", 0.735, 0.6137, 0.9049], ["O", 0.2349, 0.6146, 0.7046], ["B", 0.6693, 0.4995, 0.954], ["O", 0.8451, 0.1468, 0.9678], ["B", 0.7577, 0.0246, 0.9526], ["B", 0.3151, 0.9915, 0.7534], ["O", 0.7154, 0.9642, 0.8656], ["B", 0.4331, 0.9673, 0.8465], ["B", 0.3974, 0.7415, 0.8189], ["O", 0.0424, 0.8664, 0.6719], ["O", 0.6484, 0.8011, 0.6319], ["Y", 0.1409, 0.932, 0.8784], ["O", 0.0431, 0.6545, 0.6641], ["O", 0.0566, 0.077, 0.8672], ["O", 0.2231, 0.0127, 0.926], ["O", 0.2297, 0.3952, 0.6922], ["O", 0.1817, 0.4454, 0.7973], ["O", 0.6975, 0.5403, 0.7118], ["O", 0.7134, 0.1744, 0.8843], ["B", 0.714, 0.9964, 0.7019], ["O", 0.825, 0.3062, 0.9263], ["O", 0.3647, 0.8706, 0.6747], ["B", 0.1795, 0.3646, 0.9353], ["O", 0.5825, 0.0638, 0.8424], ["O", 0.9386, 0.7839, 0.8526], ["O", 0.5201, 0.534, 0.6333], ["O", 0.5647, 0.6661, 0.6765], ["O", 0.4984, 0.6987, 0.8204], ["O", 0.7492, 0.5692, 0.8763], ["B", 0.662, 0.3445, 0.6625], ["B", 0.7997, 0.6798, 0.8558], ["O", 0.8846, 0.698, 0.6321], ["O", 0.3468, 0.1661, 0.965], ["Y", 0.4881, 0.0756, 0.7013], ["O", 0.0223, 0.0304, 0.6282], ["O", 0.922, 0.5986, 0.7184], ["O", 0.4381, 0.6703, 0.7358], ["O", 0.669, 0.3374, 0.633], ["O", 0.9798, 0.4674, 0.9641], ["O", 0.7023, 0.698, 0.8381], ["Y", 0.5697, 0.3089, 0.8821], ["B", 0.2941, 0.6202, 0.7322], ["O", 0.1694, 0.335, 0.8707], ["B", 0.4171, 0.8302, 0.9496], ["B", 0.6747, 0.0645, 0.863], ["B", 0.145, 0.8651, 0.9348], ["O", 0.9888, 0.473, 0.629], ["O", 0.2936, 0.1628, 0.6297], ["Y", 0.955, 0.1889, 0.6662], ["Y", 0.4587, 0.44, 0.6915], ["B", 0.6838, 0.3533, 0.8063], ["O", 0.2288, 0.1873, 0.7676], ["B", 0.3905, 0.8522, 0.6466], ["O", 0.4727, 0.1828, 0.9202], ["O", 0.1509, 0.8396, 0.6291], ["O", 0.7869, 0.42, 0.6787], ["O", 0.2044, 0.9521, 0.773], ["O", 0.0633, 0.0282, 0.8012]]}, "structure_after_r2scan": {"lattice_angstrom": [[9.228, 5.328, 0.0], [-9.228, 5.328, 0.0], [0.0, 0.0, 46.01]], "sites_fractional": [["Si", 0.9963, 0.4958, 0.5938], ["Si", 0.1618, 0.8353, 0.594], ["Si", 0.9993, 0.0032, 0.5932], ["Si", 0.1627, 0.3274, 0.5957], ["Si", 0.3313, 0.6747, 0.597], ["Si", 0.3262, 0.1653, 0.5948], ["Si", 0.502, 0.5039, 0.5969], ["Si", 0.6625, 0.8264, 0.5963], ["Si", 0.4965, 0.9968, 0.5957], ["Si", 0.6645, 0.3333, 0.5971], ["Si", 0.8422, 0.6727, 0.5965], ["Si", 0.8294, 0.1638, 0.5957], ["C", 0.1634, 0.6665, 0.582], ["C", 0.3323, 0.0006, 0.582], ["C", 0.1654, 0.168, 0.5793], ["C", 0.3312, 0.5026, 0.5848], ["C", 0.4997, 0.8327, 0.5819], ["C", 0.4977, 0.3341, 0.5836], ["C", 0.6698, 0.6653, 0.5825], ["C", 0.8274, 0.9957, 0.5823], ["C", 0.6628, 0.1662, 0.583], ["C", 0.8308, 0.4997, 0.5825], ["C", 0.999, 0.8365, 0.5803], ["C", 0.9984, 0.3303, 0.5815], ["Si", 0.1664, 0.6665, 0.5409], ["Si", 0.3332, 0.0003, 0.541], ["Si", 0.1665, 0.167, 0.5399], ["Si", 0.3327, 0.5006, 0.542], ["Si", 0.5001, 0.8331, 0.5411], ["Si", 0.4998, 0.3338, 0.5416], ["Si", 0.6679, 0.6664, 0.5414], ["Si", 0.8316, 0.9986, 0.5411], ["Si", 0.6657, 0.1665, 0.5415], ["Si", 0.8322, 0.4999, 0.5413], ["Si", 0.9994, 0.8337, 0.5403], ["Si", 0.9999, 0.3322, 0.5408], ["C", 0.1667, 0.5, 0.5273], ["C", 0.3333, 0.8333, 0.5273], ["C", 0.1667, 1.0, 0.5273], ["C", 0.3333, 0.3333, 0.5273], ["C", 0.5, 0.6667, 0.5273], ["C", 0.5, 0.1667, 0.5273], ["C", 0.6667, 0.5, 0.5273], ["C", 0.8333, 0.8333, 0.5273], ["C", 0.6667, 1.0, 0.5273], ["C", 0.8333, 0.3333, 0.5273], ["C", 0.0, 0.6667, 0.5273], ["C", 0.0, 0.1667, 0.5273], ["Si", 0.1667, 0.5, 0.4862], ["Si", 0.3333, 0.8333, 0.4862], ["Si", 0.1667, 1.0, 0.4862], ["Si", 0.3333, 0.3333, 0.4862], ["Si", 0.5, 0.6667, 0.4862], ["Si", 0.5, 0.1667, 0.4862], ["Si", 0.6667, 0.5, 0.4862], ["Si", 0.8333, 0.8333, 0.4862], ["Si", 0.6667, 1.0, 0.4862], ["Si", 0.8333, 0.3333, 0.4862], ["Si", 0.0, 0.6667, 0.4862], ["Si", 0.0, 0.1667, 0.4862], ["C", 0.1667, 0.6667, 0.4725], ["C", 0.3333, 0.0, 0.4725], ["C", 0.1667, 0.1667, 0.4725], ["C", 0.3333, 0.5, 0.4725], ["C", 0.5, 0.8333, 0.4725], ["C", 0.5, 0.3333, 0.4725], ["C", 0.6667, 0.6667, 0.4725], ["C", 0.8333, 0.0, 0.4725], ["C", 0.6667, 0.1667, 0.4725], ["C", 0.8333, 0.5, 0.4725], ["C", 0.0, 0.8333, 0.4725], ["C", 0.0, 0.3333, 0.4725], ["Si", 0.1667, 0.6667, 0.4314], ["Si", 0.3333, 0.0, 0.4314], ["Si", 0.1667, 0.1667, 0.4314], ["Si", 0.3333, 0.5, 0.4314], ["Si", 0.5, 0.8333, 0.4314], ["Si", 0.5, 0.3333, 0.4314], ["Si", 0.6667, 0.6667, 0.4314], ["Si", 0.8333, 0.0, 0.4314], ["Si", 0.6667, 0.1667, 0.4314], ["Si", 0.8333, 0.5, 0.4314], ["Si", 0.0, 0.8333, 0.4314], ["Si", 0.0, 0.3333, 0.4314], ["C", 1.0, 0.5, 0.4179], ["C", 0.1667, 0.8333, 0.4179], ["C", 0.0, 0.0, 0.4179], ["C", 0.1667, 0.3333, 0.4179], ["C", 0.3333, 0.6667, 0.4179], ["C", 0.3333, 0.1667, 0.4179], ["C", 0.5, 0.5, 0.4179], ["C", 0.6667, 0.8333, 0.4179], ["C", 0.5, 1.0, 0.4179], ["C", 0.6667, 0.3333, 0.4179], ["C", 0.8333, 0.6667, 0.4179], ["C", 0.8333, 0.1667, 0.4179], ["Si", 1.0, 0.5, 0.3767], ["Si", 0.1667, 0.8333, 0.3767], ["Si", 0.0, 0.0, 0.3767], ["Si", 0.1667, 0.3333, 0.3767], ["Si", 0.3333, 0.6667, 0.3767], ["Si", 0.3333, 0.1667, 0.3767], ["Si", 0.5, 0.5, 0.3767], ["Si", 0.6667, 0.8333, 0.3767], ["Si", 0.5, 1.0, 0.3767], ["Si", 0.6667, 0.3333, 0.3767], ["Si", 0.8333, 0.6667, 0.3767], ["Si", 0.8333, 0.1667, 0.3767], ["C", 0.1667, 0.6667, 0.363], ["C", 0.3333, 0.0, 0.363], ["C", 0.1667, 0.1667, 0.363], ["C", 0.3333, 0.5, 0.363], ["C", 0.5, 0.8333, 0.363], ["C", 0.5, 0.3333, 0.363], ["C", 0.6667, 0.6667, 0.363], ["C", 0.8333, 0.0, 0.363], ["C", 0.6667, 0.1667, 0.363], ["C", 0.8333, 0.5, 0.363], ["C", 0.0, 0.8333, 0.363], ["C", 0.0, 0.3333, 0.363], ["H", 0.1667, 0.6667, 0.3398], ["H", 0.3333, 0.0, 0.3398], ["H", 0.1667, 0.1667, 0.3398], ["H", 0.3333, 0.5, 0.3398], ["H", 0.5, 0.8333, 0.3398], ["H", 0.5, 0.3333, 0.3398], ["H", 0.6667, 0.6667, 0.3398], ["H", 0.8333, 0.0, 0.3398], ["H", 0.6667, 0.1667, 0.3398], ["H", 0.8333, 0.5, 0.3398], ["H", 0.0, 0.8333, 0.3398], ["H", 0.0, 0.3333, 0.3398], ["Si", 0.9986, 0.4969, 0.9992], ["Si", 0.1678, 0.832, 0.9991], ["Si", 0.0025, 0.0003, 0.0077], ["Si", 0.171, 0.3356, 0.9989], ["Si", 0.338, 0.6711, 1.0], ["Si", 0.3396, 0.1656, 0.999], ["Si", 0.5058, 0.5005, 0.9984], ["Si", 0.6711, 0.8382, 0.0001], ["Si", 0.497, 0.994, 0.0], ["Si", 0.6674, 0.3383, 0.9994], ["Si", 0.8277, 0.6596, 0.9989], ["Si", 0.8379, 0.1677, 0.0025], ["C", 0.1668, 0.6654, 0.0128], ["C", 0.3331, 0.9979, 0.0136], ["C", 0.1709, 0.1679, 0.0128], ["C", 0.337, 0.5018, 0.012], ["C", 0.5046, 0.8343, 0.0146], ["C", 0.4994, 0.3326, 0.0141], ["C", 0.6682, 0.6705, 0.0133], ["C", 0.8359, 0.0001, 0.0155], ["C", 0.6666, 0.1664, 0.0119], ["C", 0.8363, 0.5001, 0.0143], ["C", 0.9986, 0.8302, 0.0123], ["C", 0.0042, 0.3339, 0.0137], ["Si", 0.1666, 0.6663, 0.0541], ["Si", 0.3338, 0.9996, 0.0545], ["Si", 0.1681, 0.1677, 0.0551], ["Si", 0.3344, 0.5007, 0.0538], ["Si", 0.5007, 0.8328, 0.0549], ["Si", 0.5, 0.3332, 0.0544], ["Si", 0.6661, 0.6669, 0.0543], ["Si", 0.8329, 0.9992, 0.0563], ["Si", 0.6659, 0.1672, 0.0541], ["Si", 0.8335, 0.4998, 0.0545], ["Si", 0.9992, 0.8316, 0.055], ["Si", 0.0011, 0.3344, 0.0547], ["C", 0.1667, 0.5, 0.0683], ["C", 0.3333, 0.8333, 0.0683], ["C", 0.1667, 1.0, 0.0683], ["C", 0.3333, 0.3333, 0.0683], ["C", 0.5, 0.6667, 0.0683], ["C", 0.5, 0.1667, 0.0683], ["C", 0.6667, 0.5, 0.0683], ["C", 0.8333, 0.8333, 0.0683], ["C", 0.6667, 1.0, 0.0683], ["C", 0.8333, 0.3333, 0.0683], ["C", 0.0, 0.6667, 0.0683], ["C", 0.0, 0.1667, 0.0683], ["Si", 0.1667, 0.5, 0.1094], ["Si", 0.3333, 0.8333, 0.1094], ["Si", 0.1667, 1.0, 0.1094], ["Si", 0.3333, 0.3333, 0.1094], ["Si", 0.5, 0.6667, 0.1094], ["Si", 0.5, 0.1667, 0.1094], ["Si", 0.6667, 0.5, 0.1094], ["Si", 0.8333, 0.8333, 0.1094], ["Si", 0.6667, 1.0, 0.1094], ["Si", 0.8333, 0.3333, 0.1094], ["Si", 0.0, 0.6667, 0.1094], ["Si", 0.0, 0.1667, 0.1094], ["C", 0.1667, 0.6667, 0.1232], ["C", 0.3333, 0.0, 0.1232], ["C", 0.1667, 0.1667, 0.1232], ["C", 0.3333, 0.5, 0.1232], ["C", 0.5, 0.8333, 0.1232], ["C", 0.5, 0.3333, 0.1232], ["C", 0.6667, 0.6667, 0.1232], ["C", 0.8333, 0.0, 0.1232], ["C", 0.6667, 0.1667, 0.1232], ["C", 0.8333, 0.5, 0.1232], ["C", 0.0, 0.8333, 0.1232], ["C", 0.0, 0.3333, 0.1232], ["Si", 0.1667, 0.6667, 0.1642], ["Si", 0.3333, 0.0, 0.1642], ["Si", 0.1667, 0.1667, 0.1642], ["Si", 0.3333, 0.5, 0.1642], ["Si", 0.5, 0.8333, 0.1642], ["Si", 0.5, 0.3333, 0.1642], ["Si", 0.6667, 0.6667, 0.1642], ["Si", 0.8333, 0.0, 0.1642], ["Si", 0.6667, 0.1667, 0.1642], ["Si", 0.8333, 0.5, 0.1642], ["Si", 0.0, 0.8333, 0.1642], ["Si", 0.0, 0.3333, 0.1642], ["C", 1.0, 0.5, 0.1777], ["C", 0.1667, 0.8333, 0.1777], ["C", 0.0, 0.0, 0.1777], ["C", 0.1667, 0.3333, 0.1777], ["C", 0.3333, 0.6667, 0.1777], ["C", 0.3333, 0.1667, 0.1777], ["C", 0.5, 0.5, 0.1777], ["C", 0.6667, 0.8333, 0.1777], ["C", 0.5, 1.0, 0.1777], ["C", 0.6667, 0.3333, 0.1777], ["C", 0.8333, 0.6667, 0.1777], ["C", 0.8333, 0.1667, 0.1777], ["Si", 1.0, 0.5, 0.2189], ["Si", 0.1667, 0.8333, 0.2189], ["Si", 0.0, 0.0, 0.2189], ["Si", 0.1667, 0.3333, 0.2189], ["Si", 0.3333, 0.6667, 0.2189], ["Si", 0.3333, 0.1667, 0.2189], ["Si", 0.5, 0.5, 0.2189], ["Si", 0.6667, 0.8333, 0.2189], ["Si", 0.5, 1.0, 0.2189], ["Si", 0.6667, 0.3333, 0.2189], ["Si", 0.8333, 0.6667, 0.2189], ["Si", 0.8333, 0.1667, 0.2189], ["C", 0.1667, 0.6667, 0.2326], ["C", 0.3333, 0.0, 0.2326], ["C", 0.1667, 0.1667, 0.2326], ["C", 0.3333, 0.5, 0.2326], ["C", 0.5, 0.8333, 0.2326], ["C", 0.5, 0.3333, 0.2326], ["C", 0.6667, 0.6667, 0.2326], ["C", 0.8333, 0.0, 0.2326], ["C", 0.6667, 0.1667, 0.2326], ["C", 0.8333, 0.5, 0.2326], ["C", 0.0, 0.8333, 0.2326], ["C", 0.0, 0.3333, 0.2326], ["H", 0.1667, 0.6667, 0.2559], ["H", 0.3333, 0.0, 0.2559], ["H", 0.1667, 0.1667, 0.2559], ["H", 0.3333, 0.5, 0.2559], ["H", 0.5, 0.8333, 0.2559], ["H", 0.5, 0.3333, 0.2559], ["H", 0.6667, 0.6667, 0.2559], ["H", 0.8333, 0.0, 0.2559], ["H", 0.6667, 0.1667, 0.2559], ["H", 0.8333, 0.5, 0.2559], ["H", 0.0, 0.8333, 0.2559], ["H", 0.0, 0.3333, 0.2559], ["O", 0.0569, 0.7549, 0.9161], ["O", 0.3931, 0.3399, 0.7343], ["O", 0.0381, 0.4313, 0.6751], ["O", 0.3334, 0.7107, 0.6326], ["B", 0.02, 0.7647, 0.6464], ["O", 0.7812, 0.9964, 0.7951], ["O", 0.5871, 0.9073, 0.7195], ["O", 0.7142, 0.1001, 0.6875], ["B", 0.3392, 0.2219, 0.7496], ["O", 0.4764, 0.9735, 0.6313], ["O", 0.7504, 0.0468, 0.9233], ["O", 0.6332, 0.8088, 0.7617], ["O", 0.6949, 0.8849, 0.9641], ["O", 0.1527, 0.2892, 0.6314], ["B", 0.3529, 0.1138, 0.9364], ["B", 0.2798, 0.3268, 0.8872], ["Y", 0.1455, 0.7759, 0.7036], ["B", 0.8526, 0.9061, 0.7242], ["B", 0.1632, 0.4753, 0.6918], ["B", 0.066, 0.1935, 0.8579], ["B", 0.8163, 0.6445, 0.7185], ["O", 0.4982, 0.6119, 0.8733], ["B", 0.5753, 0.6651, 0.6477], ["O", 0.1428, 0.1315, 0.6705], ["B", 0.1593, 0.1524, 0.6385], ["O", 0.3995, 0.1285, 0.7488], ["O", 0.3547, 0.6979, 0.965], ["O", 0.6723, 0.4917, 0.9223], ["Y", 0.0176, 0.216, 0.787], ["O", 0.0942, 0.408, 0.9254], ["Y", 0.8647, 0.9408, 0.834], ["O", 0.1892, 0.5838, 0.7573], ["O", 0.9817, 0.187, 0.8348], ["B", 0.0111, 0.5194, 0.656], ["O", 0.4351, 0.829, 0.9213], ["B", 0.7865, 0.3205, 0.7556], ["O", 0.2812, 0.3516, 0.9172], ["O", 0.181, 0.3279, 0.9641], ["O", 0.4144, 0.8086, 0.8456], ["B", 0.1471, 0.0328, 0.7812], ["O", 0.7166, 0.3594, 0.7787], ["O", 0.8738, 0.2726, 0.7627], ["B", 0.1425, 0.0069, 0.6793], ["O", 0.3793, 0.3003, 0.8756], ["O", 0.1579, 0.8248, 0.9643], ["B", 0.7833, 0.1843, 0.9122], ["O", 0.4782, 0.9623, 0.965], ["O", 0.5253, 0.2701, 0.6769], ["O", 0.2395, 0.0185, 0.6995], ["O", 0.7418, 0.3324, 0.7281], ["O", 0.8271, 0.1598, 0.6304], ["O", 0.8745, 0.9853, 0.7495], ["B", 0.5461, 0.7926, 0.7389], ["B", 0.537, 0.6322, 0.8456], ["O", 0.3292, 0.8903, 0.7367], ["B", 0.7607, 0.9312, 0.7697], ["O", 0.8627, 0.7855, 0.7251], ["O", 0.6544, 0.3392, 0.8319], ["O", 0.5373, 0.504, 0.964], ["B", 0.216, 0.5635, 0.7864], ["B", 0.9774, 0.3998, 0.9394], ["O", 0.284, 0.6888, 0.8029], ["O", 0.2774, 0.9308, 0.8523], ["O", 0.8216, 0.9595, 0.6996], ["O", 0.6671, 0.3682, 0.9653], ["B", 0.7762, 0.4477, 0.7085], ["Y", 0.5941, 0.7952, 0.9007], ["O", 0.8016, 0.6331, 0.9646], ["O", 0.7646, 0.7446, 0.9075], ["B", 0.7334, 0.6083, 0.9038], ["O", 0.2109, 0.6028, 0.7076], ["B", 0.669, 0.4985, 0.9539], ["O", 0.8488, 0.1452, 0.9677], ["B", 0.7627, 0.0233, 0.9524], ["B", 0.3055, 0.9798, 0.7534], ["O", 0.6967, 0.9606, 0.8647], ["B", 0.3981, 0.9263, 0.8512], ["B", 0.3791, 0.707, 0.8242], ["O", 0.0381, 0.8659, 0.6715], ["O", 0.6432, 0.7946, 0.6319], ["Y", 0.1089, 0.9034, 0.8795], ["O", 0.0366, 0.6512, 0.6641], ["O", 0.0379, 0.0591, 0.8685], ["O", 0.2205, 0.9964, 0.9255], ["O", 0.2199, 0.3918, 0.6934], ["O", 0.1713, 0.4317, 0.7959], ["O", 0.6855, 0.5273, 0.7124], ["O", 0.7349, 0.1855, 0.8848], ["B", 0.7062, 0.9891, 0.7018], ["O", 0.8449, 0.3103, 0.9268], ["O", 0.3559, 0.862, 0.6745], ["B", 0.1887, 0.3663, 0.935], ["O", 0.5297, 0.0544, 0.8586], ["O", 0.9218, 0.7685, 0.8504], ["O", 0.5167, 0.5283, 0.6328], ["O", 0.5567, 0.6551, 0.6763], ["O", 0.4547, 0.6345, 0.8231], ["O", 0.7432, 0.5566, 0.8756], ["B", 0.6551, 0.339, 0.662], ["B", 0.7851, 0.6628, 0.8543], ["O", 0.8815, 0.6971, 0.6316], ["O", 0.3407, 0.1572, 0.9643], ["Y", 0.4801, 0.0669, 0.7005], ["O", 0.0203, 0.0316, 0.6282], ["O", 0.9127, 0.5933, 0.7179], ["O", 0.4221, 0.6649, 0.7359], ["O", 0.6635, 0.3339, 0.6325], ["O", 0.9905, 0.4763, 0.9641], ["O", 0.6823, 0.674, 0.8373], ["Y", 0.5726, 0.3026, 0.8832], ["B", 0.2785, 0.62, 0.7347], ["O", 0.1669, 0.3182, 0.8707], ["B", 0.4203, 0.8297, 0.9497], ["B", 0.655, 0.0597, 0.8677], ["B", 0.1395, 0.8507, 0.9356], ["O", 0.9858, 0.4725, 0.6287], ["O", 0.2916, 0.1616, 0.6295], ["Y", 0.9501, 0.1832, 0.6654], ["Y", 0.4457, 0.4283, 0.6911], ["B", 0.6869, 0.3471, 0.8058], ["O", 0.2144, 0.1711, 0.7676], ["B", 0.3851, 0.8462, 0.6463], ["O", 0.4688, 0.1703, 0.9199], ["O", 0.1475, 0.8369, 0.629], ["O", 0.7791, 0.4155, 0.6783], ["O", 0.1881, 0.9352, 0.7716], ["O", 0.0437, 0.0079, 0.8003]]}, "definitions": "The barrier for holes is the channel's valence edge less the insulator's, and that for electrons is the insulator's conduction edge less the channel's. By our own rule, the glass's valence edge passes over one filled level for every 20 anions, which in oxides usually puts it 0.2 to 0.7 eV under the highest, and with nitrogen can put it further. Its conduction edge passes over up to as many empty levels that are spread over fewer than ten atoms.", "run_times": ["r²SCAN and HSE06 on the channel's crystal (8 atoms): 8 s on 16 vCPUs (Intel Xeon).", "melt, quench and vibrations of the glass with PET-MAD, 6 runs (125 atoms): 1,165 to 4,901 s each on 4 vCPUs (AMD EPYC, Intel Xeon).", "r²SCAN relaxation of the glass in the DFT code, 6 runs (125 atoms): 415 to 744 s each on 16 vCPUs (AMD EPYC, Intel Xeon).", "levels of the glass in the DFT code, once with HSE06 and twice with dielectric-dependent PBE0, 6 runs (125 atoms): 225 to 675 s each on 16 vCPUs (AMD EPYC, Intel Xeon).", "melt and quench of the insulator on the channel with PET-MAD, 10 runs (295 atoms): 1,354 to 3,001 s each on 16 vCPUs (AMD EPYC, Intel Xeon).", "r²SCAN relaxation of the stack in the DFT code, 10 runs (391 atoms): 212 to 540 s each on 16 vCPUs (Intel Xeon)."]}